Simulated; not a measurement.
{"formula": "BiSe2", "space_group": "C2/m", "property": "spin–orbit splittings at the band edges", "method": {"name": "r²SCAN with spin–orbit coupling", "program": "dft", "known_error": "In our tests on 11 semiconductors with no atom heavier than tellurium, r²SCAN's split-off energies were typically 5% under the measured ones (in Carrier and Wei, arXiv:cond-mat/0403409), while its gaps are usually too narrow, and its spin splittings have had only one test against measurement (Sakano et al., arXiv:1205.3005)."}, "notes": ["The bands, and so the gap, were made self-consistent with spin–orbit coupling, with no atom moved.", "The crystal has an inversion, which with time reversal keeps every level twofold, so no band's spins are split.", "Coordinates of k are in the reciprocal axes of the conventional cell.", "The remaining notes are on the crystal's structure and ground state.", "Without spin–orbit coupling, the gap in r²SCAN+rVV10 of a compound of Pb, Bi or Po can be far wider than the real one, as it is in PbTe and Bi₂Te₃.", "With spin–orbit coupling a gap in r²SCAN+rVV10 is usually too narrow, so it needn't be nearer the real one than the gap without."], "caution": "The crystal's structure or ground state is in some doubt; see the notes after the results.", "structure": {"cell": {"a": 15.472, "b": 4.196, "c": 5.863, "beta": 107.83}, "sites": [["Bi", "4i", 0.1324, 0, 0.4329], ["Se", "4i", 0.292, 0, 0.7922], ["Se", "4i", 0.4396, 0, 0.3109]], "relaxed_in": "r²SCAN+rVV10", "starting_structure": "a calculated one from the Alexandria database"}, "values": {"r²SCAN_gap_without_the_coupling_eV": 1.07, "r²SCAN_gap_with_the_coupling_eV": 0.69, "valence_top_at": "Γ", "conduction_bottom_at": "zone-boundary point k = (0, 0, 0.5)", "valence_spin_splitting_meV": 0, "valence_spin_splitting_coefficient_α_eV_Å": 0, "conduction_spin_splitting_meV": 0, "conduction_spin_splitting_coefficient_α_eV_Å": 0}, "ground_state": {"method": "r²SCAN+rVV10", "program": "dft", "energy_above_hull_meV_per_atom": 62, "magnetic_order": "none"}, "notes_on_the_results": {"notes": ["Without the coupling, neither edge is a threefold level that lies clear of the other bands, so no split-off energy is given.", "The remaining notes are on the crystal's structure and ground state.", "The crystal's relaxation began in space group P-1 with 6 atoms in the primitive cell, and ended within 0.03 Å of the higher symmetry of space group C2/m.", "Another structure of this formula, one from the Materials Project in space group C2/m too but with its atoms arranged differently, lies 47 meV per atom below the crystal."]}, "run_times": {"this_property": ["r²SCAN single point, 2 runs (6 atoms): 9 s (60 k-points) and 21 s (240 k-points) on 4 vCPUs (AMD EPYC).", "r²SCAN single point with band energies (6 atoms, 60 k-points, bands at 199 k-points): 7 s on 16 vCPUs (AMD EPYC).", "r²SCAN single point with band energies (6 atoms, 60 k-points, bands at 29 k-points): 12 s on 4 vCPUs (AMD EPYC).", "r²SCAN+SOC single point with band energies (6 atoms, 60 k-points, with a search for the band edges over many further k-points): 11 s on 16 vCPUs (AMD EPYC).", "Together these used 7.6 vCPU-minutes."]}}